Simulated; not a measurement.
{"formula": "Ca3GaN3", "space_group": "Cmce", "property": "electric field gradients and quadrupole couplings", "method": {"name": "r²SCAN", "program": "dft", "known_error": "In our tests on 74 crystals, 83 quadrupole couplings of various elements lay typically 10% from the measured ones, and within 25% four times in five, though small ones can be far off."}, "notes": ["The gradients are for atoms at rest. Vzz is the tensor's principal value of largest size. A coupling is the size of eQVzz/h, for the isotope's tabulated quadrupole moment Q (Stone, IAEA, INDC(NDS)-0833, 2021). A site's number counts its element's sites in the structure's order.", "The remaining notes are on the crystal's structure and ground state.", "The gap in r²SCAN is typically 20 to 30% too narrow, by our tests."], "caution": "Some of these results are doubtful; see the notes after them.", "values": {"sites": {"Ca1": {"Vzz_1e21_V_per_m2": -3.06, "asymmetry": 0.95, "isotope": "43Ca", "quadrupole_coupling_size_MHz": 3.02, "highest_NQR_line_MHz": 0.585}, "Ca2": {"Vzz_1e21_V_per_m2": -2.67, "asymmetry": 0.71, "isotope": "43Ca", "quadrupole_coupling_size_MHz": 2.63, "highest_NQR_line_MHz": 0.534}, "Ga": {"Vzz_1e21_V_per_m2": 4.81, "asymmetry": 0.86, "Vzz_axis": "at 82° to its shortest bond (to N)", "isotope": "69Ga", "quadrupole_coupling_size_MHz": 19.9, "highest_NQR_line_MHz": 11.1}, "N1": {"Vzz_1e21_V_per_m2": -3.61, "asymmetry": 0.41, "isotope": "14N", "quadrupole_coupling_size_MHz": 1.78, "highest_NQR_line_MHz": 1.52}, "N2": {"Vzz_1e21_V_per_m2": 3.49, "asymmetry": 0.27, "isotope": "14N", "quadrupole_coupling_size_MHz": 1.72, "highest_NQR_line_MHz": 1.41}}}, "structure": {"cell": {"a": 15.017, "b": 5.59, "c": 9.718}, "sites": [["Ca", "8f", 0, 0.1363, 0.1575], ["Ca", "16g", 0.1807, 0.1477, 0.8648], ["Ga", "8d", 0.4104, 0, 0], ["N", "8f", 0, 0.2113, 0.4034], ["N", "16g", 0.1588, 0.2176, 0.6183]], "relaxed_in": "r²SCAN", "starting_structure": "a calculated one from the Alexandria database"}, "ground_state": {"method": "r²SCAN", "program": "dft", "energy_above_hull_meV_per_atom": 61, "magnetic_order": "none"}, "notes_on_the_results": {"notes": ["By Löwdin's projections, Ga's p orbital along the axis of Vzz holds 0.56 electrons, and the two across it 0.56 each on average. These counts move charge from anions to cations, so they compare only between sites with like neighbours, and to about 0.03 electron. In our tests an imbalance of under 0.2 electron followed the gradient poorly.", "Where the asymmetry is near 1, Vzz's sign and axis say little.", "The remaining notes are on the crystal's structure and ground state.", "The crystal lies 61 meV per atom above another structure of this formula, one from the Materials Project in space group P6_3/m."]}, "run_times": {"this_property": ["r²SCAN single point with electric field gradients (28 atoms, 120 k-points): 16 s on 16 vCPUs (Intel Xeon).", "r²SCAN single point (28 atoms, 120 k-points): 19 s on 16 vCPUs (Intel Xeon).", "Together these used 9.3 vCPU-minutes."]}}